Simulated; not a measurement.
{"formula": "Ba2EuTaO6", "space_group": "R-3", "property": "band gap", "method": {"name": "HSE06, without phonons or spin–orbit coupling", "program": "dft", "known_error": "We have no test on trivalent europium, whose empty 4f level may set the gap, and in our tests on three chalcogenides of divalent europium, whose gaps start from 4f levels, HSE06 was 1 to 1.5 eV narrower than the measured gap."}, "notes": ["The least direct gap is taken within one spin.", "Spin–orbit coupling, which is left out, splits a partly filled f shell, and may change this gap markedly.", "Coordinates of k are in the reciprocal axes of the conventional cell.", "The remaining notes are on the crystal's structure and ground state.", "r²SCAN puts Eu's filled 4f levels too high, which narrows the gap of a compound of divalent Eu or closes it, and its volume can be 5% too small. It also binds trivalent Eu too weakly, by about 0.6 eV for each Eu atom beyond its usual error, in our test against measurement.", "r²SCAN can choose the wrong magnetic order, or give one to a crystal that really has none."], "caution": "The crystal's structure or ground state is in some doubt; see the notes after the results.", "values": {"band_gap_eV": 3.68, "gap_type": "indirect", "valence_top_at": "Γ", "conduction_bottom_at": "zone-boundary point k = (0, 0, 1.5)", "least_direct_gap_eV": 3.83, "least_direct_gap_at": "Γ", "band_gap_with_spin_orbit_eV": null}, "structure": {"cell": {"a": 6.053, "c": 14.618}, "sites": [["Ba", "6c", 0, 0, 0.2512], ["Eu", "3a", 0, 0, 0], ["Ta", "3b", 0, 0, 0.5], ["O", "18f", 0.0258, 0.4693, 0.2453]], "relaxed_in": "r²SCAN", "starting_structure": "a guess, made by putting other elements into another crystal's structure, and relaxing or resizing it with learned potentials"}, "ground_state": {"method": "r²SCAN", "program": "dft", "energy_above_hull_meV_per_atom": 0, "band_gap_eV": 0.57, "band_gap_with_spin_orbit_eV": 0.49, "magnetic_order": "ferromagnetic", "kind_of_order_is_decided_in_this_method": false}, "notes_on_the_results": {"notes": ["Both edges belong to the majority spin.", "HSE06 with spin–orbit coupling isn't set up here for magnets. The change that the coupling makes in r²SCAN would leave a gap of 3.60 eV, but what it does to this partly filled shell there needn't hold in HSE06.", "The remaining notes are on the crystal's structure and ground state.", "Its Eu has a moment of about 6 μB, which marks it as trivalent, or nearly so. The real trivalent ion has no moment in its ground state, since its orbital moment, which is left out here, cancels its spin. r²SCAN also puts its one empty majority-spin 4f level at or just above the Fermi level, which closes any real gap or makes it far too narrow.", "The magnetic order is undecided, since the lowest states are too close to rank with confidence.", "The gap depends on the order: in r²SCAN and on the same k-points, another state, with opposed spins and no net moment, has a gap that is 0.06 eV wider."]}, "run_times": {"this_property": ["HSE06 single point with band energies (10 atoms, 50 k-points, bands at 3 k-points, spin-polarised): 36 s on 16 vCPUs (Intel Xeon)."]}}